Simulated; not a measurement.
{"formula": "Mg2TeSe", "space_group": "Cm", "property": "point defect", "of": {"defect": "Li on Mg's site", "site": ["Mg", "2a", 0.7451, 0, 0.2121]}, "method": {"name": "HSE06 supercell at one k-point, with the atoms held where r²SCAN+rVV10 left them after a search in PBEsol, and corrected for its size", "program": "VASP 6.6.1, with our DFT code for the band gap and the permittivities, and pydefect 0.10.1 for the correction", "known_error": "Only two deep acceptors' levels were checked, which were 0.06 and 0.13 eV deeper than measured; it binds localised holes less deeply than our study in r²SCAN, by up to 2 eV in the widest gaps."}, "notes": ["Charges from +1 to −1 were calculated, in a supercell of 48 atoms whose images lie 11.5 Å apart. There, at one mean-value k-point, away from Γ, VASP relaxed twelve defect structures with PBEsol, and then, with r²SCAN+rVV10, the best at each charge that the defect held. A relaxation stops, often at its first step in the second functional, once it is predicted to gain under 4 meV more in the first or 8 meV in the second, and that gain is counted. One that runs out of steps may have up to 50 meV left. The size correction (after Kumagai and Oba) uses a static permittivity of 7.0 to 7.1 by axis. Of three sites it is on the one that is lowest at a charge of −1, by 0.02 and 0.02 eV in PBEsol. Its other charges were started only there, and on another site its levels may differ. Of the four sites that Mg has, only three were calculated.", "Only the nearest neighbours are listed, so longer bonds may be left out.", "The remaining notes are on the crystal's structure and ground state.", "The gap in r²SCAN+rVV10 is typically 20 to 30% too narrow, by our tests.", "With spin–orbit coupling a gap in r²SCAN+rVV10 is usually too narrow, so it needn't be nearer the real one than the gap without."], "caution": "Some of these results are doubtful; see the notes after them.", "values": {"host_band_gap_eV": 3.01, "stable_charges": [0, -1], "further_charges_may_be_stable": true, "transition_levels": [{"charges": "0/-1", "above_valence_band_eV": null, "below_conduction_band_eV": null}]}, "structure": {"cell": {"a": 14.476, "b": 4.377, "c": 7.567, "beta": 100.3}, "sites": [["Mg", "2a", 0, 0, 0], ["Mg", "2a", 0.2345, 0, 0.7426], ["Mg", "2a", 0.4795, 0, 0.4596], ["Mg", "2a", 0.7451, 0, 0.2121], ["Te", "2a", 0.4294, 0, 0.7971], ["Te", "2a", 0.6741, 0, 0.5307], ["Se", "2a", 0.1814, 0, 0.0488], ["Se", "2a", 0.9257, 0, 0.2862]], "relaxed_in": "r²SCAN+rVV10", "starting_structure": "a calculated one from the Alexandria database"}, "ground_state": {"method": "r²SCAN+rVV10", "program": "our DFT code", "energy_above_hull_meV_per_atom": 26, "magnetic_order": "none"}, "notes_on_the_results": {"notes": ["VASP then ran HSE06 on two of the defect's structures and on the perfect cell, with the atoms held. Those are the states that were stable in r²SCAN or might become so, and the hybrid hasn't tested any other charge. The valence-band top is the perfect cell's highest level, moved by r²SCAN's step from its k-point to the true top, and the gap of 3.0 eV is HSE06's by our DFT code. These values leave out spin–orbit coupling, which narrows the ground state's gap by 0.10 eV.", "As the Fermi level rises through the gap, the defect's charge goes from 0 to −1. (0/−1) isn't settled: at a charge of 0, the study in r²SCAN, with self-interaction taken out, traps its hole, and the hybrid binds it less than that study does, and by under 0.6 eV if at all, on a structure from that study. It isn't known whether the defect can turn positive.", "Counting from the valence-band top, the study from r²SCAN+rVV10's energies, in the same gap, has (0/−1) at 0.79 eV. That study's energy at a charge of 0 isn't plain r²SCAN's, whose self-interaction tends to spread a carrier. The trapped hole's energy is taken from its orbital, as calculated in the same structure without that carrier.", "At a charge of −1, it has 3 Se at 2.53 to 2.59 Å and 1 Te at 2.76 Å, where Mg had 3 Se at 2.57 to 2.60 Å and 1 Te at 2.78 Å.", "With self-interaction taken out, the study in r²SCAN traps a hole 0.79 eV from the valence-band top, at a charge of 0. Methods can differ by half an eV or more on such a carrier, even on one structure.", "These further numbers aren't settled. A state at a charge of 0 isn't counted, since a carrier is bound less than in r²SCAN with its self-interaction taken out. If it is counted, then by HSE06's own states, at 0 and −1, (0/−1) lies 0.38 eV above the valence-band top.", "No starting structure put a second hole into the first one's distortion, so a state with two may lie lower than any here, which would deepen its level or add one.", "HSE06 often makes so wide a gap too narrow, by a few tenths of an eV or, in the widest, by over 2 eV, so levels may lie further from one edge or both than is given, and one just inside the true gap may be missed.", "Another form of this crystal is 3 meV per atom lower, so this one may be unstable to a distortion that this supercell can't hold."]}, "run_times": {"this_property": ["Our DFT code, r²SCAN single point, 2 runs (8 atoms): 9 s (48 k-points) and 21 s (160 k-points) on 4 vCPUs (AMD EPYC).", "Our DFT code, r²SCAN single point with band energies, 3 runs (8 atoms, 48 k-points): from 12 s (bands at 16 k-points) to 26 s (bands at 97 k-points) on 4 vCPUs (AMD EPYC), summing to 50 s.", "Our DFT code, HSE06 single point with band energies (8 atoms, 48 k-points, bands at 1 k-point): 46 s on 16 vCPUs (AMD EPYC).", "Our DFT code, r²SCAN single point with band energies (8 atoms, 80 k-points, bands at 4 k-points): 24 s on 4 vCPUs (Intel Xeon).", "Our DFT code, r²SCAN DFPT Γ-point phonons, permittivity and Born charges with their ground state (8 atoms, 72 k-points, further k-points of its own for the field's response): 55 s on 16 vCPUs (Intel Xeon).", "pydefect, finite-size charge corrections, 20 runs: 1 to 3 s each on 4 vCPUs, summing to 40 s.", "Its runs, timed or not, include those on the perfect crystal, and the semilocal search for the defect's structures."]}}